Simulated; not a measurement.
{"formula": "AlSb", "space_group": "F-43m", "property": "the electronic permittivity and Born charges in a chosen functional, on the same structure", "method": {"name": "the electrons' response, starting from the crystal as relaxed in r²SCAN+rVV10", "program": "our DFT code", "settings": {"functional": "pbesol"}, "run_in": "PBEsol", "as_run": ["Our DFT code calculated the response to a field by perturbation theory in PBEsol, on the structure from r²SCAN+rVV10."], "by_quantity": ["birefringence: PBEsol, on the structure from r²SCAN+rVV10, of the electrons alone, at long wavelengths; in size", "electronic permittivity: PBEsol, on the structure from r²SCAN+rVV10", "refractive index: PBEsol, on the structure from r²SCAN+rVV10, of the electrons alone, at long wavelengths"], "in_general": "Perturbation theory in the chosen functional, with no U, gives the electrons' response to a uniform field, with local fields and exchange and correlation. The structure and magnetic order stay the ground state's, so a difference between functionals is the electrons' alone. Against about 20 crystals' measurements, the mean permittivity in PBEsol was typically 10% high, in r²SCAN 4% high and in HSE06 2% off, more at narrow gaps. Our DFT code, or in a repeat VASP, gives the permittivity and the Born charges, and our own scripts impose the crystal's symmetry and the charges' sum rule, and take square roots for the indices."}, "notes": ["Our DFT code calculated the response to a field by perturbation theory in PBEsol, on the structure from r²SCAN+rVV10."], "structure": {"cell": {"a": 6.159}, "sites": [["Al", "4a", 0, 0, 0], ["Sb", "4c", 0.25, 0.25, 0.25]], "relaxed_in": "r²SCAN+rVV10", "starting_structure": "a measured one from the Crystallography Open Database"}, "values": {"electronic_permittivity_in_PBEsol": 11.85, "refractive_index_in_PBEsol": 3.443, "birefringence_in_PBEsol": 0}, "notes_on_the_results": {"notes": ["Electronic permittivity ε∞, with the ions held: 11.85. Well below the gap and above the vibrations, the mean gives a refractive index of 3.443.", "Born charges in e, as means over directions: Al +1.85, Sb −1.85."]}, "run_times": {"this_calculation": ["Our DFT code, PBEsol single point (2 atoms, 6×6×6 k-mesh): 1 s on 4 vCPUs (Intel Xeon).", "Our DFT code, PBEsol DFPT permittivity and Born charges with their ground state (2 atoms, 6×6×6 k-mesh, 8×8×8 non-uniform k-mesh for the field's response in a reduced basis): 8 s on 4 vCPUs (Intel Xeon).", "Together these used 36 vCPU-seconds."]}}